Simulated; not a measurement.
{"formula": "AgSbF6", "space_group": "Ia-3", "property": "point defect", "of": {"defect": "W on Sb's site"}, "method": {"name": "r²SCAN supercell at one k-point, searched from several starting structures in PBEsol, corrected for its size, and set against HSE06's band edges", "program": "VASP 6.6.1, with our DFT code for the band edges and the permittivity, and pydefect 0.10.1 for the correction"}, "notes": ["The band edges are HSE06's, by our DFT code, 3.7 eV apart. Aligned by the mean electrostatic potential, HSE06's valence-band top lies 1.08 eV below r²SCAN's, and its conduction-band bottom 0.55 eV above r²SCAN's, whose gap is 2.10 eV with the supercell's settings. These values leave out spin–orbit coupling, which narrows the ground state's gap by 0.15 eV. Unless it is said below, a deep level stays put while those edges move, so its depth changes by that edge's shift.", "Only the nearest neighbours are listed, so longer bonds may be left out.", "The remaining notes are on the crystal's structure and ground state.", "r²SCAN puts Cu's and Ag's filled d levels too high, so such a compound's gap is typically 1 to 2 eV too narrow, and can close.", "With spin–orbit coupling a gap in r²SCAN is usually too narrow, so it needn't be nearer the real one than the gap without."], "caution": "Some of these results are doubtful; see the notes after them.", "values": {"stable_charges": null, "transition_levels": null}, "structure": {"cell": {"a": 9.72}, "sites": [["Ag", "8a", 0, 0, 0], ["Sb", "8b", 0.25, 0.25, 0.25], ["F", "48e", 0.1039, 0.1361, 0.3118]], "relaxed_in": "r²SCAN", "starting_structure": "a measured one from the Crystallography Open Database"}, "ground_state": {"method": "r²SCAN", "program": "our DFT code", "energy_above_hull_meV_per_atom": 0, "magnetic_order": "none"}, "notes_on_the_results": {"notes": ["Charges from +1 to −3 were calculated, in a supercell of 64 atoms whose images lie 9.7 Å apart. There, at one mean-value k-point, away from Γ, VASP relaxed 18 defect structures with PBEsol, and then, with r²SCAN, the best at each charge that the defect held. A relaxation stops, often at its first step in the second functional, once it is predicted to gain under 4 meV more in the first or 8 meV in the second, and that gain is counted. One that runs out of steps may have up to 50 meV left. The size correction (after Kumagai and Oba) uses a static permittivity taken as 10.2. In our DFT code's perturbation theory with r²SCAN a polar vibration is too near zero in frequency to fix the permittivity, and that vibration is taken as real and very soft.", "The defect's levels aren't settled, since at a charge of −3 the whole cell rearranged. Started from the same rearrangement, the perfect supercell gains nothing that matters in PBEsol, so the rearrangement is the defect's own, and reaches too far for this cell.", "The study goes on without counting those runs of the defect, so none of the numbers below is settled. As the Fermi level rises through the gap, the defect's charge goes from +1 to 0, then −2. (+1/0) lies 2.54 eV above the valence-band top and 1.19 eV below the conduction-band bottom. (0/−2) lies 3.39 eV above the valence-band top and 0.34 eV below the conduction-band bottom. It takes more than one electron at once (negative U), and there the charge −1 lies 0.51 eV higher. A missing state could only deepen the donor level.", "At a charge of +1, it has 6 F at 1.85 Å, where Sb had 6 F at 1.90 Å. At a charge of 0, with one unpaired electron and 86% of the atoms' spin on one W, it has 6 F at 1.91 Å, where Sb had 6 F at 1.90 Å. At a charge of −2, with one unpaired electron and 82% of the atoms' spin on one W, it has 6 F at 1.85 to 1.93 Å, where Sb had 6 F at 1.90 Å, and 2 Ag atoms have moved 0.9 Å off their sites.", "Formation energy, not settled: 0.88 eV with the Fermi level in mid-gap (−0.99 eV at the valence-band top and 0.87 eV at the conduction-band bottom), under the conditions of growth that favour the defect most, with chemical potentials, counted from the elements at 0 K, of −4.49 eV for W and −2.05 eV for Sb, in equilibrium with elemental Ag and solid WF₆ from the Materials Project. Where the energy is below zero, the defect would form until it had moved the Fermi level.", "At a charge of 0 the defect can capture a hole from the valence-band top, which frees 2.54 eV. Its luminescence isn't settled, since its levels aren't, so these numbers are only for information. The atoms then move, by 2.6 amu^½ Å in mass-weighted distance, and give 0.97 eV to phonons, so the emission peaks at 1.57 eV. Of that relaxation, 0.51 eV is the correction for the cell's size, mostly for the ions' polarisation beyond it. The motion and its forces are only those within the cell. By the forces that set off that motion, the phonons' mean energy is 67 meV, and so the Huang–Rhys factor is 14. That makes the band 0.60 eV wide at half its height in the cold, and 0.65 eV at 300 K. The two states' parabolas cross 0.63 eV up, which is the classical barrier to capture without light. Any error in HSE06's gap passes into these energies.", "At a charge of −3 at least one starting structure didn't settle, or rearranged the whole cell, and is left out. Where W has a partly filled d or f shell, its levels are less sure, since r²SCAN misplaces such a shell. At a charge of −1 the extra electrons spread widely from each of the search's usual starting structures that settled in PBEsol, whose conduction band lies too low. So three distorted starting structures were relaxed again at a k-point where that band lies 1.02 eV higher. The lowest structure that kept those electrons localised was relaxed in r²SCAN at the usual k-point, and kept them there too. (0/−2) lies inside r²SCAN's own conduction band, and is in the gap only if it really stays put while that edge moves to HSE06's.", "These further numbers aren't settled. Another state at a charge of −3 isn't counted, since the whole cell rearranged. If it is counted, then by r²SCAN's own states, at +1, 0, −1, −2 and −3, the uncounted state at a charge of −3 misses being stable by 0.51 eV.", "The remaining notes are on the crystal's structure and ground state.", "Learned potentials relaxed some other structures of this formula and put them higher, and DFT didn't calculate them, so one may still be lower.", "The ground state's band edges weren't searched for again with spin–orbit coupling, so its gap with that may be too wide."], "on_the_method": {"known_error": "Twenty donors' levels were 0.15 eV from measured ones on average, but the seven deeper than 0.1 eV were 0.4 off and the worst 1.4; formation energies were 0.5 eV off for Schottky and Frenkel pairs, nearly all in halides, and a like calculation of neutral oxygen vacancies was 0.8 eV off."}}, "run_times": {"this_property": ["Our DFT code, r²SCAN single point (32 atoms, 5×5×5 k-mesh): 13 s on 16 vCPUs (Intel Xeon).", "Our DFT code, HSE06 single point (32 atoms, 3×3×3 k-mesh): 46 s on 16 vCPUs (Intel Xeon).", "Our DFT code, r²SCAN single point with band energies (32 atoms, 4×4×4 k-mesh, bands at 4 k-points): 21 s on 4 vCPUs (Intel Xeon).", "Our DFT code, r²SCAN DFPT Γ-point phonons, permittivity and Born charges with their ground state (32 atoms, 32 k-points, further k-points of its own for the field's response): 2.2 min on 16 vCPUs (AMD EPYC).", "pydefect, finite-size charge corrections, 23 runs: 1 to 3 s each on 4 vCPUs, summing to 47 s.", "Its runs, timed or not, include those on the perfect crystal, and any on an element, but not those behind its hull of competing phases."]}}